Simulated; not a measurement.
{"material": "amorphous Ti₀.₈Ga₀.₂O₁.₉ on InGaAs₂", "family": "amorphous insulators on silicon, germanium and other cubic channels", "design": {"channel": "InGaAs2", "host": "Ti", "guest": "Ga", "share": 0.2, "nitrogen": 0}, "what": "band alignment of amorphous Ti₀.₈Ga₀.₂O₁.₉ and InGaAs₂(001), as the mean of 10 stacks", "method": "A stack is periodic, with two abrupt interfaces on InGaAs₂(001), and has no native oxide, interlayer or hydrogen. No fixed charge is added. Both of the channel's faces end in Ga and In. The insulator has just enough extra anions to take the electrons of the faces' cut bonds. The channel is an unstrained, ordered cell of eight atoms, and not a random alloy. The insulator was melted and quenched between the faces by the learned potential PET-MAD, with every mass set to 25 u, under restraints that keep the channel whole, its back bonds free of anions, the anions apart and the film unpolarised. Then r²SCAN relaxed it for up to about eight steps at one k-point, with the channel's inner planes held, and lined up the two sides by the potentials at their atoms. The insulator's edges are medians over 6 cells of the glass alone, which PET-MAD quenched and r²SCAN relaxed. They are from PBE0 with 1/ε∞ of exact exchange, in one snapshot of PET-MAD's zero-point and 300 K vibrations. The channel's edges are HSE06's at r²SCAN's lattice, with the valence edge raised as spin–orbit coupling raises r²SCAN's. The code is our DFT code, but for the channel's lattice and spin–orbit shift and the glass's ε∞, which are VASP's. VASP is version 6.6.1, in our patched build r9 for the channel, and our patched build r10 for the permittivity. Stacks and cells of the glass are tested by their structures, with limits of our own, and those that fail are left out of the means. A stack fails if no chain of bonds leads through its insulator, if it holds a molecule of N₂, or if it partly crystallised. A cell of the glass fails for either of the last two reasons, and also counts as partly crystallised if neighbouring cations' bond-order vectors q₆ overlap by over 0.5 on average. One with a bond between two anions is also run in r²SCAN on 2×2×2 k-points, and fails unless it has a gap of at least 0.5 eV there. Any that fail several tests are counted under only one. The method's own check against measurements was made without these tests. In 4 of the 6 cells of the glass that count, the conduction edge passes over a different number of empty levels in the snapshot than at rest, so its shift with the vibrations is partly a change of level. PET-MAD gives forces in two ways, as the gradient of its energy and by a quicker direct prediction, which needn't agree with it. The glass alone was quenched with the gradient. The stacks, and the glasses in the method's own check against measurements, were quenched with the direct forces. On average, the middles of the stacks' films are 90% as dense as the glass. The optical permittivity is from r²SCAN in VASP.", "check_against_measurements": {"summary": "This method failed its check, against internal photoemission from one group on 12 channels and photoemission from seven groups on silicon. Between channels, a change in the insulator's conduction edge over the channel's valence edge was 0.68 eV off (root mean square), where 0.5 was allowed and predicting no change gives 0.70. A change of insulator was 0.69 eV off for electrons, against 0.64, and 0.87 for holes, against 0.92. Without silica, both were about twice as far off as predicting no change. Against internal photoemission, the conduction edges of insulators other than silica lay 0.5 eV too low on silicon, on average, and 0.5 eV too high on germanium. Barriers for holes were 0.7 eV too high on average, and Al₂O₃'s and HfO₂'s on silicon 0.9 to 2.3 eV too high. Nine of the alloy channels weren't compared, SiGe among them. The channel's gap, which the barrier for electrons subtracts, is unchecked, as are the density, the permittivity and the bonds.", "properties": {}}, "caveats": ["The potential feels no long-range field, and it sets where the ions near the interface end up, and so the interface's dipole. Melting eight pairs again in r²SCAN moved their mean barriers by up to 0.7 eV, and the standard errors leave that out.", "A stack has a gap if r²SCAN gives it over 0.3 eV at its one k-point. The others are averaged in, and the mean is unsound if they are the majority.", "By our own rule, a cell is partly crystallised if its cations' strongest Bragg peak is over half a perfect crystal's. Glassy ones have 0.15 to 0.4 of it, and some lie between.", "The hybrid's gaps of these glasses can miss those of real films by about 2 eV either way. Silica's is 9.9 eV against a measured 8.9 (Afanas'ev and Stesmans, 2000)."], "percent_of_stacks_with_a_gap": 100.0, "channel_gap_ev": 0.52, "values": {"electron_barrier_ev": 1.614, "hole_barrier_ev": 2.755, "insulator_gap_ev": 4.889, "density_g_cm3": 3.468, "optical_permittivity": 4.238}, "standard_errors_of_sampling": {"electron_barrier_ev": 0.105, "hole_barrier_ev": 0.073, "insulator_gap_ev": 0.119, "density_g_cm3": 0.065, "optical_permittivity": 0.09}, "standard_deviation_between_stacks_ev": 0.182, "with_the_glass_edges_from": {"r2scan": {"electron_barrier_ev": 0.871, "hole_barrier_ev": 2.039}, "hse06": {"electron_barrier_ev": 1.404, "hole_barrier_ev": 2.708}, "dielectric_dependent_pbe0_at_rest": {"electron_barrier_ev": 1.718, "hole_barrier_ev": 3.03}}, "tests_of_the_structures": {"stacks": {"calculated": 10, "passed": 10}, "cells_of_the_glass": {"calculated": 6, "passed": 6}}, "definitions": "The barrier for holes is the channel's valence edge less the insulator's, and that for electrons is the insulator's conduction edge less the channel's. By our own rule, the glass's valence edge passes over one filled level for every 20 anions, which in oxides usually puts it 0.2 to 0.7 eV under the highest, and with nitrogen can put it further. Its conduction edge passes over up to as many empty levels that are spread over fewer than ten atoms.", "run_times": ["r²SCAN and HSE06 on the channel's crystal in our DFT code (8 atoms): 279 s on 16 vCPUs (AMD EPYC).", "melt and quench of the insulator on the channel with PET-MAD, 10 runs (245 atoms): 1,042 to 2,178 s each on 16 vCPUs (AMD EPYC).", "r²SCAN relaxation of the stack in our DFT code, 10 runs (245 atoms): 203 to 602 s each on 16 vCPUs (AMD EPYC, Intel Xeon).", "melt, quench and vibrations of the glass with PET-MAD, on its energy's gradient, 6 runs (116 atoms): 4,272 to 4,612 s each on 4 vCPUs (AMD EPYC).", "r²SCAN relaxation of the glass in our DFT code, 6 runs (116 atoms): 158 to 660 s each on 16 vCPUs (AMD EPYC).", "levels of the glass in our DFT code, once with HSE06 and twice with dielectric-dependent PBE0, 6 runs (116 atoms): 365 to 1,112 s each on 16 vCPUs (AMD EPYC, Intel Xeon)."]}